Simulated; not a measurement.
{"fragment": "Cu(CH3C(O)CHC(CH2)O)(P(CH3)3)", "formula": "CuPC8H15O2", "face": "θ-CuAl₂(001)", "about": "Part of a network of reactions for the thermal atomic layer deposition of CuAl2 on itself. The slab was cut from the crystal at rev-vdW-DF2's lattice (a = 6.044, c = 4.870 Å), and is 7.1 Å thick, with its lowest 55% of atoms held and Al outermost. In rev-vdW-DF2 it had the lowest surface energy of 29 endings of 9 low-index faces that aren't polar, each in its smallest cell, at chemical potentials midway between those of the film's equilibria with its two neighbouring solids. In rev-vdW-DF2's tests of this slab with Cl, CO and an adatom, a finer k-mesh than the energies' moved an energy of adsorption by up to 0.07 eV (5.8%), a wider cell (where the site was the same) by 0.02 eV (1.8%), and more held layers by 0.10 eV (8.0%), where the percentages are of those energies' mean size. The film is taken to be this form of the crystal, though it may grow in another, or be amorphous.", "method": "Plane-wave PAW DFT. rev-vdW-DF2 made the structures and vibrations, from starts that learned potentials proposed, and r²SCAN+rVV10, optB88-vdW and RPBE are single points on those structures. optB88-vdW is close kin to rev-vdW-DF2, so their agreement shows little, and RPBE has no dispersion, so it binds large fragments too weakly. A star marks what is adsorbed. Each fragment is alone in its cell on a clean face, where a film that grows is crowded and rough. Energies are electronic, with no zero-point energy unless they say so. The slab is Al80Cu30, with its lowest 60 atoms held, in a cell of 1.83 nm² by 27.5 Å, with a dipole correction. Its k-mesh is 2×2 shifted for structures and 3×3 for energies, which are extrapolated from a Gaussian smearing of 0.2 eV. Each energy had a search for lower electronic states. rev-vdW-DF2's also tested for a magnet, and the other methods have spin only where it found one. Free molecules and solids were relaxed in rev-vdW-DF2 too, in cells and meshes of their own, and each method has one cutoff for them and the slab. Atoms count as bonded within 1.22 times the sum of their covalent radii plus 0.1 Å, and hollows of different stacking aren't told apart. Wavenumbers are with the slab held still, so by the reduced mass the stretch of a bond to one of its atoms is too low, by up to about half where that atom is much the lighter.", "search": "The learned potential PET-MAD relaxed 112 starts, which were made by docking it at random sites. It then tried 96 changes to the lowest. Another learned potential relaxed 144 more starts. DFT relaxed 4 of the proposed structures.", "known_errors": ["Against 9 binding energies of H, O and small molecules on Ru, Rh and Ir, derived from measurements, the mean absolute error was 0.33 eV (29% of the mean size) in rev-vdW-DF2, 0.49 (43%) in r²SCAN+rVV10, 0.33 (29%) in optB88-vdW and 0.29 (25%) in RPBE. In rev-vdW-DF2, all of them were too strong. RPBE's error is mostly that of NH₃ and two alkanes, which it binds too weakly or not at all. In rev-vdW-DF2, 7 differences between them of over 0.2 eV (0.61 on average) were 25% off, and 100% had the right sign. So rev-vdW-DF2 missed our pass mark (0.2 eV and 25%, with differences under 50% off and 85% right in sign). Trends between faces are barely tested. No measured case had a halogen, a precursor or a large ligand, or was on Mo or a compound.", "In all 26 whole reactions that were checked against tabulated enthalpies (of metal halides, carbonyls and RuO₄), all four methods put the way from the gaseous precursor to the film too far uphill, by a mean 1.6 to 1.9 eV a molecule (47% to 57% of the mean size). Their spread doesn't show this error, and how it's shared among the steps is unknown.", "A random 75 early fragments were searched again, about three times as hard and from another seed. In rev-vdW-DF2 that found a state over 0.1 eV lower (3% of a mean formation energy) in 6 of them, by at most 0.8 eV. The larger ones among them had had about 50 to 65 starts on PET-MAD, where later ones have 112."], "first_starts_that_became_something_else_on_PET-MAD": {"Cu(P(CH3)3)* + CH3C(O)CHC(CH2)O*": 31, "Cu(CH3C(O)CHC(CH2)O)* + P(CH3)3*": 2, "Cu(cyclo[C(CH3)CHC(O)CH2O])(P(CH3)3)*": 1, "CuO(P(CH3)3)* + CH3CCH* + CH2CO*": 1}, "run_times": ["a search for a fragment's poses with the learned potential PET-MAD (137 atoms): 1,520 s on 16 vCPUs (AMD EPYC).", "relaxations with a learned potential, and not DFT (137 atoms): 43 s on one shared H100.", "rev-vdW-DF2 relaxation of a slab, 5 runs (110 to 137 atoms): 31 to 1,113 s each on 16 vCPUs (AMD EPYC).", "rev-vdW-DF2 single point on a slab, with a search for lower electronic states, 2 runs (110 atoms): 26 to 293 s each on 16 vCPUs (AMD EPYC).", "r²SCAN+rVV10 single point on a slab, with a search for lower electronic states (110 atoms): 165 s on 16 vCPUs (AMD EPYC).", "optB88-vdW single point on a slab, with a search for lower electronic states (110 atoms): 61 s on 16 vCPUs (AMD EPYC).", "RPBE single point on a slab, with a search for lower electronic states (110 atoms): 47 s on 16 vCPUs (AMD EPYC)."]}